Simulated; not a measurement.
{"formula": "Ba3Sr3NbO8", "space_group": "R-3m", "property": "lattice thermal conductivity", "of": {"temperature_K": 600}, "method": {"name": "the phonons' Boltzmann equation with three-phonon, four-phonon and isotope scattering but none by electrons or spins, and wave-like tunnelling between branches, on forces from r²SCAN", "program": "The DFT code, phono3py 4.13 and FourPhonon 1.3, with our own scripts for the force constants", "known_error": "In our tests near 300 K, some in PBEsol, crystals that were too anharmonic for this method or had imaginary modes came out at 0.3 to 4 times the measured value."}, "notes": ["Ba and Sr are ordered here on sites with like surroundings, over which a real sample may mix them at random. The conductivity is the ordered model's. Scattering by disorder is left out, so the disordered alloy's may be several times lower, above all where it mixes unlike masses.", "The supercells' electrons are smeared by 0.2 eV, which weakens any anomaly that comes from the Fermi surface.", "Wavevectors q are in the reciprocal axes of the conventional cell.", "The remaining notes are on the crystal's structure and ground state.", "Without a U, r²SCAN can turn an insulating oxide or halide with moments into a metal.", "r²SCAN can give a metal moments that are too large, or that the real one lacks, and can choose the wrong order."], "caution": "Some of these results are doubtful; see the notes after them.", "structure": {"cell": {"a": 7.274, "c": 18.722}, "sites": [["Ba", "9d", 0.5, 0, 0.5], ["Sr", "9e", 0.5, 0, 0], ["Nb", "3a", 0, 0, 0], ["O", "6c", 0, 0, 0.2573], ["O", "18h", 0.1322, 0.8678, 0.0612]], "relaxed_in": "r²SCAN", "starting_structure": "a calculated one from the Alexandria database"}, "values": {"conductivity_W_per_m_K": null}, "ground_state": {"method": "r²SCAN", "program": "dft", "energy_above_hull_meV_per_atom": 90, "magnetic_order": "ferromagnetic", "kind_of_order_is_decided_in_this_method": false}, "notes_on_the_results": {"notes": ["The conductivity isn't settled, since in displacements as large as thermal motion's at 600 K the cubic forces are 31.8% of the harmonic ones, and we trust force constants of the lattice at rest only up to 30%. The fitted force constants give no imaginary phonon.", "Its phonons' widths are on average 13.9% of their frequencies, where we trust this perturbation theory only up to 8%. The solution itself came to 0.84 W/(m K), as a mean over directions. That and the figures below may be far off, and count as no values. In our tests, crystals that were too anharmonic mostly came out at 0.4 to 0.9 times their measured conductivities, but CuI at 4 times. The force constants were fitted to the forces in 84 randomly displaced supercells, without the long-range forces of Born charges, which need a gap.", "By direction, the solution came to 0.80 W/(m K) in the plane of a and b, and 0.92 along c.", "The forces are those of the ferromagnetic state that was calculated, at 0 K. Heat that the spins carry is left out, and so is their scattering of phonons. That scattering would lower the lattice's part, above all where the spins are disordered. In r²SCAN the crystal has no gap, or one of under 0.1 eV. Heat that electrons carry, which is most of a good metal's, is left out, and so is their scattering of phonons. In our test, InAs, InSb and black phosphorus, whose calculated gaps are under 0.1 eV, came within 13% of their measured conductivities. Cu, TiC and θ-TaN came within 15% of the lattice's part in published calculations that have that scattering, but W was 4 times as high. Al was about 2 to 3.5 times as high as published even without it. TiN, HfN, TaC and NbC, which were checked for their high values, were 4 to 9 times as high as published lattice parts.", "The heat capacity is 2.10 MJ/(m³ K). In displacements as large as classical thermal motion's, the cubic forces are 32% of the harmonic ones. The strongest bonds set that figure, which says little of a loosely held atom. Over all the modes, most of which carry little heat, the phonons' widths are on average 13.9% of their frequencies. Four-phonon collisions make 19% of the scattering of those that carry the heat.", "Half of the heat is carried by phonons below 53 cm⁻¹, and nine tenths below 287, in a spectrum that reaches 612 and whose widest gap runs from 452 to 589. Half is carried by free paths of over 2.4 nm, in modes that hold 1.6% of the heat capacity. Half is carried by phonons that are faster than 2.0 km/s, and half by those that live longer than 1.4 ps. These medians follow whichever modes still carry the heat, so more scattering can raise them.", "By frequency, in steps of 50 cm⁻¹ from zero, the shares of the heat are 48, 26, 8, 2, 1, 6, 2 and 3%, with 4% above 400. By branch, counted from the lowest at each wavevector, the first 6 carry 3, 19, 17, 15, 6 and 9%, and the other 39 together 30%.", "These are the 8 modes with the largest shares of the heat on this mesh of 441 wavevectors, each with its number of equivalent wavevectors, its frequency, speed and lifetime, and their joint share: branch 4 at q = (0, 0, 1/3), ×2, 32 cm⁻¹, 5.3 km/s, 7.7 ps, 4.7%; branch 2 at q = (1/7, 0, 0), ×6, 20 cm⁻¹, 2.5 km/s, 7.9 ps, 4.1%; branch 4 at q = (1/7, 0, 0), ×6, 35 cm⁻¹, 3.8 km/s, 2.9 ps, 3.3%; branch 3 at q = (0, 1/7, 1/3), ×6, 27 cm⁻¹, 2.5 km/s, 7.5 ps, 3.0%; branch 2 at q = (0, 1/7, 1/3), ×6, 27 cm⁻¹, 2.6 km/s, 6.3 ps, 2.9%; branch 2 at q = (1/7, 0, 1/3), ×6, 27 cm⁻¹, 2.5 km/s, 6.4 ps, 2.6%; branch 3 at q = (0, 0, 1/3), ×2, 17 cm⁻¹, 2.7 km/s, 12 ps, 1.9%; branch 2 at q = (0, 0, 1/3), ×2, 17 cm⁻¹, 2.7 km/s, 12 ps, 1.9%. The modes nearest Γ also stand for the longer waves that the mesh misses, so their shares, and those of the lowest frequencies, depend on the mesh. The four-phonon rates are sampled at random, so the lifetime and share of a mode that is scattered mostly that way can be far off.", "It would be 15% higher without four-phonon scattering, the same with one isotope of each element, and the same by relaxation times, which treat every collision as resisting the flow. Tunnelling between modes gives 43% of it, or 0.36 W/(m K), which is left out of the shares of the heat above. Our own correction for the longest sound waves, which phono3py's mesh samples poorly, gives 7% of the conductivity. In grains of 100 nm, whose walls scatter every phonon, it is 0.80 W/(m K), or 95% as much. That includes 0.36 W/(m K) of tunnelling, which was calculated again with the walls' scattering added to the modes' widths. Of the heat in those grains, tunnelling aside, half is carried below 59 cm⁻¹ and nine tenths below 291, and the lowest three branches carry 39%. With tunnelling, the conductivity within such a grain is 0.77 W/(m K) along a, 0.77 along b and 0.86 along c. Tunnelling isn't calculated again for the mean values without four-phonon scattering and with one isotope of each element, but is held at 0.36 W/(m K).", "By the fitted force constants, the lowest optical mode at Γ is 12 cm⁻¹, moving the atoms mostly perpendicular to c, with 96% of its kinetic energy on Ba; and the lowest mode of the waves that double the cell, at q = (0, 0, 3/2), is 23 cm⁻¹, moving the atoms mostly perpendicular to c, with 99% of its kinetic energy on Ba. Under 40 cm⁻¹ the fit can be off by tens of cm⁻¹, and can hide a weak instability. A mode can be low because its atoms are heavy, so these shares needn't show which atom is held most loosely.", "At 600 K its phonons are strongly damped. Heat then also shifts their frequencies, which is left out, and can change the value by a third or more.", "In its harmonic spectrum, by frozen waves, a mode at Γ or on the zone's boundary is too soft, beside the calculation's noise, to be sure of its frequency or that it's real.", "The remaining notes are on the crystal's structure and ground state.", "The magnetic order is undecided, since no order with opposed spins was tried.", "The ground state's Fermi level lies about 1.0 eV above a gap of about 2.8 eV, with 1 electron between them for every 15 atoms."]}, "run_times": {"this_property": ["Drawing of randomly displaced supercells: 2 s on 4 vCPUs (AMD EPYC).", "r²SCAN single point, 88 runs (spin-polarised): from 63 s (60 atoms, 16 k-points) to 13 min (75 atoms, 16 k-points) on 16 vCPUs, summing to 5.1 h.", "phono3py and FourPhonon, phonon Boltzmann transport with three-phonon scattering and randomly sampled four-phonon processes, after a fit of force constants to given forces (15 atoms, 441 three-phonon q-points): 3.2 min on 16 vCPUs (AMD EPYC).", "Together these used 83 vCPU-hours."]}}